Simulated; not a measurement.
{"formula": "MgAl5S8", "space_group": "F-43m", "property": "relaxed structure and formation energy", "method": {"name": "r²SCAN", "program": "dft", "known_error": "On compounds other than oxides and halides in our tests, it missed measured formation enthalpies by 0.06 eV per atom and volumes by 1.6% on average. Its competing phases and elements may have used any of our builds. Put on one zero, their energies agreed within 0.13 meV per atom in nine of ten, but about one magnetic run in fifty ended in another state."}, "notes": ["A learned potential took the relaxation's first steps, and DFT finished it. No distortion of lower symmetry was looked for, except any that an order of spins or orbitals brings, so the crystal may be unstable against one.", "The hull is built from a list of measured and predicted phases of these elements, in the same method. Most of those were relaxed by a learned potential and then loosely by DFT, which in a few left the potential's cell as it was.", "The states at the Fermi level are averaged over about 0.1 eV.", "A label such as Al1 counts that element's sites, in the structure's order.", "The formation energy is relative to hcp Mg, fcc Al and orthorhombic S₈.", "Our list of phases has no other structure of this formula, so none was compared."], "values": {"formation_energy_eV_per_atom": -1.216, "energy_above_hull_meV_per_atom": 76, "cohesive_energy_eV_per_atom": 4.31, "band_gap_eV": 0.0, "states_at_fermi_level_per_eV_per_atom": 0.17, "unenhanced_sommerfeld_coefficient_mJ_per_K2_per_mol_of_atoms": 0.4, "density_g_per_cm3": 2.67, "volume_Å3_per_atom": 18.43, "magnetic_order": "none", "dimensions_of_bonding": 3, "is_polar": false, "nearest_neighbours_Å": {"Al–S": 2.32, "Mg–S": 2.38}, "neighbours": {"Mg": "4 S at 2.38 Å [MgS₄ tetrahedron]", "Al1": "4 S at 2.32 Å [AlS₄ tetrahedron]", "Al2": "6 S (3 at 2.39 and 3 at 2.48 Å) [AlS₆ octahedron, angles 85 to 94°]", "S1": "4 Al (1 at 2.32 and 3 at 2.48 Å)", "S2": "1 Mg at 2.38 Å and 3 Al at 2.39 Å"}, "shortest_distances_of_other_pairs_Å": {"Al–Al": 3.49}, "lowest_mixture_of_other_formulas": [{"formula": "MgAl2S4", "space_group": "Pnma", "share_of_atoms": 0.5, "formation_energy_eV_per_atom": -1.401, "structure_is_from": "the Materials Project"}, {"formula": "Al2S3", "space_group": "I4_1/amd", "share_of_atoms": 0.476, "formation_energy_eV_per_atom": -1.244, "structure_is_from": "the Materials Project"}, {"formula": "Al", "share_of_atoms": 0.024}], "energy_above_that_mixture_meV_per_atom": 76}, "structure": {"cell": {"a": 10.106}, "sites": [["Mg", "4a", 0, 0, 0], ["Al", "4c", 0.25, 0.25, 0.25], ["Al", "16e", 0.6279, 0.6279, 0.6279], ["S", "16e", 0.3827, 0.3827, 0.3827], ["S", "16e", 0.8642, 0.8642, 0.8642]], "relaxed_in": "r²SCAN", "before_relaxation": {"source": "a calculated one from the Alexandria database", "space_group": "F-43m", "cell": {"a": 10.162}, "sites": [["Mg", "4a", 0, 0, 0], ["Al", "4c", 0.25, 0.25, 0.25], ["Al", "16e", 0.6281, 0.6281, 0.6281], ["S", "16e", 0.3826, 0.3826, 0.3826], ["S", "16e", 0.8642, 0.8642, 0.8642]]}}, "notes_on_the_results": {"notes": ["Through its 4 S, Mg shares corners with 12 Al. Through its 4 S, Al1 shares corners with 12 Al (Al–S–Al 122°). Through its 6 S, Al2 shares edges with 6 Al, and corners with 3 Mg and 3 Al (Al–S–Al 122°).", "No moments survive from a start with parallel spins.", "Its Fermi level lies about 0.8 eV above a gap of about 2.7 eV, with 1 electron between them for every 14 atoms."]}, "run_times": {"relaxation_and_ground_state": ["The learned potential PET-MAD, first guess at the structure, which DFT may not use (14 atoms): 14 s on 4 vCPUs (AMD EPYC).", "r²SCAN single point, 4 runs (14 atoms): from 7 s (5×5×5 k-mesh, light settings) to 11 s (5×5×5 k-mesh, spin-polarised, light settings) on 4 vCPUs (AMD EPYC), summing to 38 s.", "r²SCAN relaxation, 2 runs (14 atoms): 7 s (6×6×6 k-mesh, 4 steps) and 8 s (7×7×7 k-mesh, 3 steps) on 16 vCPUs (AMD EPYC).", "r²SCAN single point with band energies (14 atoms, 6×6×6 k-mesh, bands at 47 k-points): 18 s on 4 vCPUs (AMD EPYC).", "Together these used 8.7 vCPU-minutes."]}}